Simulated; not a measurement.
{"formula": "C19H12ClN3O", "space_group": "P-1", "property": "band gap", "method": {"name": "HSE06, without phonons or spin–orbit coupling, but for the values that name the coupling", "program": "dft", "known_error": ""}, "notes": ["Coordinates of k are in the reciprocal axes of the conventional cell."], "structure": {"cell": {"a": 5.936, "b": 11.297, "c": 11.077, "alpha": 95.2, "beta": 102.02, "gamma": 100.78}, "sites": [["C", "2i", 0.006, 0.2586, 0.1003], ["C", "2i", 0.0251, 0.6408, 0.5985], ["C", "2i", 0.0548, 0.6293, 0.9202], ["C", "2i", 0.1576, 0.8488, 0.9547], ["C", "2i", 0.1724, 0.5767, 0.665], ["C", "2i", 0.2389, 0.8052, 0.3259], ["C", "2i", 0.2347, 0.253, 0.1797], ["C", "2i", 0.2479, 0.9232, 0.3008], ["C", "2i", 0.2694, 0.6247, 0.9944], ["C", "2i", 0.3748, 0.844, 0.028], ["C", "2i", 0.3299, 0.0285, 0.6239], ["C", "2i", 0.3358, 0.147, 0.5972], ["C", "2i", 0.3477, 0.7706, 0.6728], ["C", "2i", 0.3393, 0.2726, 0.8737], ["C", "2i", 0.432, 0.7321, 0.0492], ["C", "2i", 0.4158, 0.3537, 0.2137], ["C", "2i", 0.4486, 0.7714, 0.3758], ["C", "2i", 0.457, 0.1297, 0.2878], ["C", "2i", 0.4625, 0.0077, 0.3234], ["H", "2i", 0.0629, 0.4552, 0.1256], ["H", "2i", 0.1108, 0.9351, 0.9386], ["H", "2i", 0.0734, 0.7394, 0.306], ["H", "2i", 0.0882, 0.9529, 0.2621], ["H", "2i", 0.1508, 0.484, 0.6841], ["H", "2i", 0.1544, 0.3938, 0.4528], ["H", "2i", 0.1633, 0.9636, 0.604], ["H", "2i", 0.1752, 0.1748, 0.5552], ["H", "2i", 0.2143, 0.1837, 0.8444], ["H", "2i", 0.3177, 0.5379, 0.0059], ["H", "2i", 0.4134, 0.4427, 0.1857], ["H", "2i", 0.5004, 0.9274, 0.0712], ["O", "2i", 0.2821, 0.3656, 0.8421], ["N", "2i", 0.1314, 0.759, 0.6032], ["N", "2i", 0.2586, 0.1436, 0.2158], ["N", "2i", 0.379, 0.6591, 0.7126], ["Cl", "2i", 0.4358, 0.6213, 0.4036]], "relaxed_in": "r²SCAN+rVV10", "starting_structure": "a measured one from the Crystallography Open Database"}, "values": {"band_gap_eV": 2.78, "gap_type": "indirect", "valence_top_at": "Γ", "conduction_bottom_at": "zone-boundary point k = (0.5, 0, −0.5)", "least_direct_gap_eV": 3.06, "least_direct_gap_at": "zone-boundary point k = (0.5, 0, −0.5)", "band_gap_with_spin_orbit_eV": 2.78}, "ground_state": {"method": "r²SCAN+rVV10", "program": "dft", "energy_above_hull_meV_per_atom": 273, "band_gap_eV": 2.15, "magnetic_order": "none"}, "notes_on_the_results": {"notes": ["Spin–orbit coupling doesn't change the gap in r²SCAN on this structure, and so is taken not to change HSE06's.", "The remaining notes are on the crystal's structure and ground state.", "Its volume ends 6% smaller and its cell's c ends 12% shorter than in the measured structure from which it began. The calculation leaves out thermal and zero-point expansion."]}, "run_times": {"this_property": ["HSE06 single point with band energies (72 atoms, 12 k-points, bands at 4 k-points): 72 s on 32 vCPUs (Intel Xeon).", "r²SCAN single point, 2 runs (72 atoms): 12 s (16 k-points) and 30 s (72 k-points) on 16 vCPUs.", "r²SCAN single point with band energies, 2 runs (72 atoms, 16 k-points): 20 s (bands at 30 k-points) and 29 s (bands at 80 k-points) on 16 vCPUs (AMD EPYC).", "r²SCAN+SOC single point with band energies (72 atoms, 16 k-points, with a search for the band edges over many further k-points): 37 s on 16 vCPUs (AMD EPYC).", "Together these used 73 vCPU-minutes.", "Of these, the runs added for a study of the band edges with spin–orbit coupling (methods run: r²SCAN, r²SCAN+SOC) used 34 vCPU-minutes.", "A calculation may also rest on runs that weren't added for it."]}}